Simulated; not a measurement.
{"formula": "V3W2O12", "space_group": "Pbcn", "property": "band gap", "method": {"name": "HSE06, without phonons or spin–orbit coupling", "program": "dft", "known_error": "In our tests HSE06 and r²SCAN disagreed on which magnets are half-metals, as on Co₂MnSi and Co₂FeSi, and we have no test of one spin's gap against measurement."}, "notes": ["Those differ slightly, which adds to the error of any difference between the runs, and can by itself fail a check.", "HSE06 exaggerates a metal's splitting of the spins, and can make a half-metal of one that really has no such gap, or no moments.", "The calculation keeps the crystal's symmetry, so it could miss a gap that needs orbitals or charges to order, or atoms to pair.", "Spin–orbit coupling, which is left out, can open a gap in a partly filled 4d or 5d shell.", "An atomic sphere holds only a third to three quarters of a 4d or 5d ion's spin.", "The remaining notes are on the crystal's structure and ground state.", "The magnetic orders were compared without spin–orbit coupling, which is strong on W, and can change which is lowest.", "r²SCAN+U can choose the wrong magnetic order, or give one to a crystal that really has none.", "A U can give moments to a compound with one d electron that really has none, as it does the metal SrVO₃, and VO₂, whose ions really pair."], "caution": "The crystal's structure or ground state is in some doubt; see the notes after the results.", "structure": {"cell": {"a": 12.837, "b": 9.159, "c": 9.223}, "sites": [["V", "4c", 0, 0.0274, 0.25], ["V", "8d", 0.1426, 0.3898, 0.6121], ["W", "8d", 0.1187, 0.2508, 0.9689], ["O", "8d", 0.0242, 0.3167, 0.561], ["O", "8d", 0.0692, 0.1373, 0.1325], ["O", "8d", 0.0846, 0.0816, 0.846], ["O", "8d", 0.1401, 0.421, 0.0828], ["O", "8d", 0.1615, 0.3499, 0.7955], ["O", "8d", 0.2449, 0.3161, 0.5077]], "relaxed_in": "r²SCAN+U (U = 1 eV on V and 3 eV on W)", "starting_structure": "a calculated one from the Alexandria database"}, "values": {"band_gap_eV": 0.0, "gap_of_one_spin_eV": 3.74, "sizes_of_the_largest_moments_within_atomic_spheres_μB": {"V": 0.69, "W": 0.2}}, "ground_state": {"method": "r²SCAN+U", "program": "dft", "energy_above_hull_meV_per_atom": 85, "band_gap_eV": 0.0, "band_gap_with_spin_orbit_eV": 0.0, "magnetic_order": "ferromagnetic"}, "notes_on_the_results": {"notes": ["The bands touch, cross or nearly do, so any gap is under 0.05 eV.", "The band edges aren't followed once the gap has closed, so how far the bands overlap or have crossed is unknown.", "It is a half-metal in HSE06: the minority spin has a gap of 3.74 eV, with the Fermi level about 3.4 eV above the gap's lower edge.", "In r²SCAN+U it is a half-metal too.", "The remaining notes are on the crystal's structure and ground state.", "The crystal's relaxation began in space group P2_1/c with 68 atoms in the primitive cell, and ended within 0.03 Å of the higher symmetry of space group Pbcn.", "The crystal comes out as a metal with its U, which suits insulators: a U favours moments, and an order of charges or orbitals that would open a gap can be missed."]}, "run_times": {"this_property": ["HSE06 single point with band energies (68 atoms, 4 k-points, bands at 10 k-points, spin-polarised): 5.2 min on 32 vCPUs (AMD EPYC).", "PBEsol+U single point, 4 runs (68 atoms, 4 k-points, spin-polarised): 34 to 89 s each on 4 vCPUs, summing to 4.0 min.", "PBEsol+U search for the lowest filling of the orbitals (68 atoms, 4 k-points, spin-polarised, light settings): 5.4 min on 16 vCPUs (Intel Xeon).", "HSE06 single point with band energies (68 atoms, 4 k-points, bands at 10 k-points, spin-polarised): 80 min on 32 vCPUs (AMD EPYC).", "Together these used 47 vCPU-hours."]}}